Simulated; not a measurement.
{"formula": "SnSeS", "space_group": "P3m1", "property": "point defect", "of": {"defect": "interstitial Se"}, "method": {"name": "HSE06 supercell at one k-point, with the atoms held where r²SCAN+rVV10 left them after a search in PBEsol, and corrected for its size", "program": "VASP 6.6.1, with our DFT code for the band gap and the permittivities, and pydefect 0.10.1 for the correction"}, "notes": ["Charges from +4 to −2 were calculated, in a supercell of 54 atoms whose images lie 11.2 Å apart. There, at one mean-value k-point, away from Γ, VASP relaxed 33 defect structures with PBEsol, and then, with r²SCAN+rVV10, the best at each charge that the defect held. A relaxation stops, often at its first step in the second functional, once it is predicted to gain under 4 meV more in the first or 8 meV in the second, and that gain is counted. One that runs out of steps may have up to 50 meV left. The size correction (after Kumagai and Oba) uses a static permittivity of 6.7 to 19.0 by axis.", "The remaining notes are on the crystal's structure and ground state.", "The gap in r²SCAN+rVV10 is typically 20 to 30% too narrow, by our tests.", "With spin–orbit coupling a gap in r²SCAN+rVV10 is usually too narrow, so it needn't be nearer the real one than the gap without."], "caution": "Some of these results are doubtful; see the notes after them.", "values": {"host_band_gap_eV": 1.62, "stable_charges": [4, 3, 2, 0], "further_charges_may_be_stable": true, "transition_levels": [{"charges": "+4/+3", "above_valence_band_eV": 0.19, "below_conduction_band_eV": 1.44}, {"charges": "+3/+2", "above_valence_band_eV": 0.57, "below_conduction_band_eV": 1.05}, {"charges": "+2/0", "above_valence_band_eV": 0.71, "below_conduction_band_eV": 0.92}]}, "structure": {"cell": {"a": 3.744, "c": 6.097}, "sites": [["Sn", "1a", 0, 0, 0], ["Se", "1b", "1/3", "2/3", 0.2611], ["S", "1c", "2/3", "1/3", 0.7624]], "relaxed_in": "r²SCAN+rVV10", "starting_structure": "a calculated one from the Materials Project"}, "ground_state": {"method": "r²SCAN+rVV10", "program": "our DFT code", "energy_above_hull_meV_per_atom": 14, "magnetic_order": "none"}, "notes_on_the_results": {"notes": ["VASP then ran HSE06 on five of the defect's structures and on the perfect cell, with the atoms held. Those are the states that were stable in r²SCAN or might become so, and the hybrid hasn't tested any other charge. The valence-band top is the perfect cell's highest level, moved by r²SCAN's step from its k-point to the true top, and the gap of 1.6 eV is HSE06's by our DFT code. These values leave out spin–orbit coupling, which narrows the ground state's gap by 0.12 eV.", "As the Fermi level rises through the gap, the defect's charge goes from +4 to +3, then +2, then 0. (+4/+3) lies 0.19 eV above the valence-band top and 1.44 eV below the conduction-band bottom. (+3/+2) lies 0.57 eV above the valence-band top and 1.05 eV below the conduction-band bottom. (+2/0) lies 0.71 eV above the valence-band top and 0.92 eV below the conduction-band bottom. It takes more than one electron at once (negative U), and there the charge +1 lies 0.37 eV higher. No negative state was found to be stable in the gap.", "Counting from the valence-band top, the study from r²SCAN+rVV10's energies, in the same gap, has (+4/+3) at 0.23 eV; (+3/+2) at 0.57 eV; (+2/0) at 0.64 eV.", "At a charge of 0, it has 3 Sn at 2.61 to 2.85 Å and 1 S at 2.87 Å, and one S atom has moved 2.5 Å away from it. At a charge of +2, it has 1 S at 2.24 Å and 2 Se at 2.37 to 2.68 Å. At a charge of +3, with one unpaired electron and 49% of the atoms' spin on two Se, it has 1 S at 2.23 Å and 2 Se at 2.35 to 2.67 Å. At a charge of +4, it has 3 S at 2.54 to 2.58 Å and 3 Se at 2.58 to 2.64 Å.", "At a charge of +2 and 0 at least one starting structure didn't settle, or rearranged the whole cell, and is left out. That near the valence-band top, and at so high a charge, (+4/+3) may not lie in the gap at all, given the error of the correction for the cell's size. The search stops at a charge of +4, though the defect has more electrons to lose. So a level may be missing where the Fermi level is low.", "Each charge's spin was chosen at a k-point that splits degenerate levels, and in PBEsol unless another came close there, so a higher one may be the true one. Only its likeliest places were calculated, so a lower one may have been missed. At a charge of 0 it has pushed one S so far that it may have taken that atom's site, and left that atom as the interstitial. The two may then cost less apart. Only the nearest neighbours are listed, so longer bonds may be left out.", "The remaining notes are on the crystal's structure and ground state.", "Another structure of this formula, one from OQMD in space group Pmn2_1, lies 9 meV per atom below the crystal."], "on_the_method": {"known_error": "This sort of defect wasn't checked systematically, but donors' levels deeper than 0.1 eV were 0.3 eV from measured ones on average, and anion vacancies' 0.5 eV."}}, "run_times": {"this_property": ["Our DFT code, r²SCAN single point, 2 runs (3 atoms): 6 s (144 k-points) and 11 s (600 k-points) on 4 vCPUs (AMD EPYC).", "Our DFT code, r²SCAN single point with band energies, 3 runs (3 atoms, 144 k-points): from 6 s (bands at 35 k-points) to 8 s (bands at 127 k-points) on 4 vCPUs (AMD EPYC), summing to 20 s.", "Our DFT code, HSE06 single point with band energies (3 atoms, 243 k-points, bands at 5 k-points): 41 s on 16 vCPUs (Intel Xeon).", "Our DFT code, r²SCAN single point with band energies (3 atoms, 288 k-points, bands at 4 k-points): 4 s on 4 vCPUs (Intel Xeon).", "Our DFT code, r²SCAN DFPT Γ-point phonons, permittivity and Born charges with their ground state (3 atoms, 243 k-points, further k-points of its own for the field's response): 44 s on 4 vCPUs (Intel Xeon).", "pydefect, finite-size charge corrections, 34 runs: 2 to 4 s each on 4 vCPUs, summing to 79 s.", "Its runs, timed or not, include those on the perfect crystal, and the semilocal search for the defect's structures."]}}